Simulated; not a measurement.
{"material": "amorphous Ge₂Sb₂Te₅", "nominal_atomic_percent": {"Ge": 22.22, "Sb": 22.22, "Te": 55.56}, "how_its_cells_were_made": "A learned potential (a NEP) cooled 6 melts of about 99 atoms (starting temperature 1200 K) at 0.7 to 2.1 K/ps, under 0.3 GPa, and another, PET-MAD, annealed them. VASP, in r²SCAN+rVV10 without spin, then relaxed each glass's atoms and volume at 0 K. The melts were cooled under a load, which was chosen to bring six trial glasses near their measured densities. So fast a quench leaves more disorder than a real glass has, and the composition may really crystallise or unmix.", "remarks": ["Some of these results are doubtful; see the notes after them."], "cell": "Number 1 of 5. One cell's values scatter about the glass's.", "atoms_in_the_cell": {"Ge": 22, "Sb": 22, "Te": 55}, "structure": {"method": "A learned potential's quench, last relaxed in r²SCAN+rVV10 by our DFT code.", "cubic_cell_side_angstrom": 14.835, "positions_angstrom": {"Ge": [[9.41, 10.33, 8.99], [8.4, 2.18, 13.82], [8.05, 5.1, 2.06], [3.3, 10.44, 12.99], [10.92, 14.07, 9.1], [5.03, 5.68, 14.64], [12.4, 10.09, 4.06], [11.78, 6.34, 2.03], [0.19, 1.76, 5.01], [8.96, 13.22, 3.58], [12.54, 13.66, 4.79], [10.44, 1.07, 6.15], [6.82, 8.83, 12.28], [12.44, 14.47, 1.25], [5.69, 8.67, 5.27], [2.64, 4.23, 7.6], [6.3, 1.38, 2.96], [4.32, 1.02, 6.88], [12.99, 2.77, 3.89], [3.2, 5.12, 2.94], [10.65, 12.31, 12.13], [1.66, 12.17, 3.11]], "Sb": [[12.87, 6.66, 6.12], [1.88, 11.5, 9.85], [7.4, 5.93, 9.27], [0.64, 3.54, 11.77], [1.78, 6.8, 4.64], [12.81, 10.84, 7.78], [1.83, 12.54, 13.85], [1.43, 2.17, 1.42], [2.74, 8.62, 1.49], [6.22, 1.4, 10.32], [6.48, 12.53, 0.61], [14.19, 14.09, 11.09], [11.33, 3.15, 10.74], [9.62, 9.35, 0.91], [6.0, 4.79, 5.41], [4.33, 1.39, 13.87], [12.61, 2.18, 14.49], [13.73, 7.27, 10.15], [9.93, 5.92, 13.19], [3.31, 8.17, 10.1], [5.17, 12.55, 4.44], [2.93, 11.03, 7.18]], "Te": [[4.05, 13.67, 1.96], [14.82, 8.8, 7.97], [3.94, 2.76, 11.45], [10.35, 13.07, 6.51], [13.69, 7.97, 3.25], [6.97, 14.63, 5.16], [11.3, 4.54, 4.91], [8.75, 12.82, 10.24], [5.3, 6.49, 11.19], [5.21, 14.17, 8.78], [8.87, 8.12, 10.6], [7.77, 7.27, 14.48], [6.34, 14.57, 12.74], [9.66, 1.63, 8.76], [13.95, 2.32, 9.7], [5.35, 6.59, 2.44], [2.39, 4.89, 0.38], [13.15, 4.74, 12.92], [14.12, 4.03, 1.87], [7.42, 10.98, 2.83], [8.15, 3.93, 11.7], [8.11, 3.18, 4.08], [5.72, 10.71, 7.15], [14.36, 11.49, 5.2], [13.14, 0.71, 6.68], [4.94, 9.65, 0.04], [11.82, 7.94, 14.55], [3.93, 6.96, 6.53], [11.75, 5.9, 8.73], [11.75, 10.25, 10.47], [10.1, 3.94, 0.51], [5.76, 3.46, 7.9], [4.82, 10.77, 10.9], [14.72, 13.05, 8.46], [8.31, 14.66, 1.29], [9.47, 7.2, 3.21], [14.72, 14.64, 2.73], [3.77, 2.85, 4.17], [2.28, 14.06, 11.08], [0.42, 4.65, 5.95], [11.01, 0.87, 12.49], [3.09, 9.82, 3.98], [11.52, 11.73, 2.1], [1.99, 1.69, 8.03], [1.38, 5.71, 9.75], [11.05, 1.11, 3.0], [1.86, 8.27, 12.51], [7.67, 7.05, 6.61], [8.67, 10.95, 13.41], [10.89, 9.03, 5.98], [0.41, 1.14, 13.74], [2.78, 13.55, 5.84], [6.12, 3.24, 0.4], [14.25, 11.72, 12.73], [0.69, 10.59, 1.0]]}}, "density": {"method": "The volume that VASP's r²SCAN+rVV10 gave after the learned potential's quench.", "known_error": "It was about 4% under the measured density in 32 chalcogenide glasses and films.", "g_per_cm3": 5.74}, "thermal_conductivity": {"method": "Calculated by the harmonic theory of Allen and Feldman, in r²SCAN+rVV10 without spin, by our plane-wave PAW DFT code. That relaxed the cell's atoms again at its volume, to 0.003 eV/Å, and found its force constants by perturbation theory, at 300 eV and Γ. They were interpolated to 4×4×4 wavevectors. The long-ranged forces of the Born charges are left out in this cell, where the filled and empty levels at that k-point, which may be a defect's, lie within 0.5 eV, and the levels there are smeared by 0.05 eV. A mode's diffusivity sums its couplings to the others by the heat flux, and we gave that sum's delta function a Gaussian's standard deviation of 0.29 meV, which is four spacings of the lower half of the modes. The modes have Bose–Einstein statistics, and the structure is frozen at every temperature. Anharmonicity, the long free paths of sound waves, any electrons' heat and a film's interfaces are left out.", "known_error": "It usually reads low, and it failed its check on changes. For about 35 chalcogenide glasses and films at room temperature, it gave a median of about 0.75 of the measured value, and 0.6 to 1.15 for eight in ten. Most bulk selenides read about 0.7, as did Ge₂Sb₂Te₅, the best-measured film, while one laboratory's films and two Te-rich glasses mostly read high. It followed the changes among bulk Ge–Ga–Se glasses, but among like tellurides it did worse than assuming none. Other temperatures are unchecked, and many such glasses soften or crystallise below 600 K.", "cautions": ["Some of these results are doubtful; see the notes after them."], "at_300_k_w_per_m_k": 0.176, "along_x_y_and_z_at_300_k_w_per_m_k": [0.159, 0.186, 0.185], "by_temperature_w_per_m_k": {"100 K": 0.163, "150 K": 0.171, "200 K": 0.174, "250 K": 0.176, "300 K": 0.176, "400 K": 0.177, "500 K": 0.178, "600 K": 0.178}, "notes_on_the_results": {"cautions": ["In this cell, some interpolated modes away from Γ are imaginary, and are left out."]}}, "notes_on_the_results": {"remarks": ["4 of the 6 melts showed Bragg peaks at first, and ended amorphous only when cooled again, faster.", "1 of the 6 melts ended with crystallites or stacked layers, and is left out."]}, "run_times": ["r²SCAN+rVV10 relaxation, perturbation theory and Allen–Feldman sums in our DFT code (99 atoms): 1,028 s on 16 vCPUs (AMD EPYC)."]}